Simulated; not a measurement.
{"formula": "Ag5AuSn2", "space_group": "Pbam", "property": "Mössbauer parameters", "of": {"nucleus": "119Sn"}, "method": {"name": "r²SCAN", "program": "dft", "known_error": "In our tests its isomer shifts missed 27 measured ones by 0.12 mm/s on average, and its splittings were typically a quarter off, and too large for tin(II)."}, "notes": ["The parameters are for atoms at rest. Velocities are for the γ ray of 23.87 keV. The splitting has the sign of eQVzz, for the excited level's tabulated quadrupole moment Q of −132 mb (Stone, IAEA, INDC(NDS)-0833, 2021).", "The isomer shift is against CaSnO₃ or SnO₂, from the density at the nucleus by a straight line that is fitted to the measured shifts of 27 sites. How well it ranks similar crystals hasn't been tested.", "Spin–orbit coupling is left out, which can move the gradients at and beside Au and Sn. In our tests it moved some heavy elements' by next to nothing, and Bi's in Bi₂Se₃ by over half.", "The remaining notes are on the crystal's structure and ground state.", "r²SCAN puts grey tin, the reference for Sn, about 0.1 eV per atom too far below white tin, the metal (against the real difference in Mehl et al., arXiv:2010.07168). So a metal's formation energy can be about 0.1 eV too high for each Sn atom, as our fit to measured intermetallics also finds, with a wide scatter. That changes its energy above the hull only where elemental Sn is a competing phase."], "caution": "Some of these results are doubtful; see the notes after them.", "values": {"sites": {"Sn": {"isomer_shift_mm_per_s": 2.14, "quadrupole_splitting_mm_per_s": -0.04}}}, "structure": {"cell": {"a": 6.013, "b": 12.034, "c": 4.172}, "sites": [["Ag", "2a", 0, 0, 0], ["Ag", "4g", 0.0141, 0.2512, 0], ["Ag", "4h", 0.2337, 0.872, 0.5], ["Au", "2c", 0, 0.5, 0], ["Sn", "4h", 0.2371, 0.6219, 0.5]], "relaxed_in": "r²SCAN", "starting_structure": "a calculated one from the Alexandria database"}, "ground_state": {"method": "r²SCAN", "program": "dft", "energy_above_hull_meV_per_atom": 56, "magnetic_order": "none"}, "notes_on_the_results": {"notes": ["At Sn, a coarser mesh of k-points changes the quadrupole splitting by 0.03 mm/s.", "So its gradient, in 10²¹ V/m², isn't given as a value: Vzz = +0.40 along c and η = 0.65.", "By Löwdin's projections, Sn's valence shell holds 1.68 s and 3.14 p electrons, of which the p orbital along the axis of Vzz holds 1.03 electrons, and the two across it 1.05 each on average. These counts move charge from anions to cations, so they compare only between sites with like neighbours, and to about 0.03 electron. In our tests an imbalance of under 0.2 electron followed the gradient poorly. In a few test crystals an s electron was worth about +3.6 mm/s of shift, and a p electron −0.4."]}, "run_times": {"this_property": ["r²SCAN single point with electric field gradients, 2 runs (16 atoms): 24 s (288 k-points) and 43 s (616 k-points) on 16 vCPUs (Intel Xeon).", "r²SCAN single point (16 atoms, 288 k-points): 37 s on 16 vCPUs (Intel Xeon).", "Together these used 28 vCPU-minutes."]}}